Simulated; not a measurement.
{"formula": "Zn2Cr2O7", "space_group": "C2/c", "property": "electric field gradients and quadrupole couplings", "method": {"name": "r²SCAN+U (U = 1 eV on Cr)", "program": "dft", "known_error": "In our tests on 74 crystals, none a known magnet or with a U, 83 quadrupole couplings lay typically 10% from the measured ones, but small ones can be far off, and in four salts with nearly degenerate d orbitals Fe's Mössbauer splittings were mostly 1.6 to 3 times too large."}, "notes": ["The gradients are for atoms at rest. Vzz is the tensor's principal value of largest size. A coupling is the size of eQVzz/h, for the isotope's tabulated quadrupole moment Q (Stone, IAEA, INDC(NDS)-0833, 2021). A site's number counts its element's sites in the structure's order.", "The gradients are those of the magnetic state, whose order, uneven filling of the orbitals or slight distortion can give a site a gradient or an asymmetry that the structure's symmetry forbids. Where it makes a site's atoms differ, the largest is given. An NQR line leaves out the hyperfine field of that order, which would split it.", "The remaining notes are on the crystal's structure and ground state.", "r²SCAN+U can choose the wrong magnetic order, or give one to a crystal that really has none."], "caution": "Some of these results are doubtful; see the notes after them.", "structure": {"cell": {"a": 7.151, "b": 8.328, "c": 9.899, "beta": 109.38}, "sites": [["Zn", "8f", 0.044, 0.1786, 0.484], ["Cr", "8f", 0.2079, 0.5026, 0.7041], ["O", "4e", 0, 0.5419, 0.25], ["O", "8f", 0.0989, 0.0143, 0.6382], ["O", "8f", 0.1669, 0.3311, 0.1091], ["O", "8f", 0.2382, 0.3431, 0.6049]], "relaxed_in": "r²SCAN+U (U = 1 eV on Cr)", "starting_structure": "a calculated one from the Alexandria database"}, "values": {"sites": {"Zn": {"Vzz_1e21_V_per_m2": 3.66, "asymmetry": 0.2, "Vzz_axis": "at 78° to its shortest bond (to O)", "isotope": "67Zn", "quadrupole_coupling_size_MHz": 10.8, "highest_NQR_line_MHz": 3.21}, "Cr": {"Vzz_1e21_V_per_m2": -3.13, "asymmetry": 0.98, "isotope": "53Cr", "quadrupole_coupling_size_MHz": 11.3, "highest_NQR_line_MHz": 6.52}, "O1": {"Vzz_1e21_V_per_m2": 5.05, "asymmetry": 0.13, "isotope": "17O", "quadrupole_coupling_size_MHz": 3.13, "highest_NQR_line_MHz": 0.935}, "O2": {"Vzz_1e21_V_per_m2": -5.26, "asymmetry": 0.75, "isotope": "17O", "quadrupole_coupling_size_MHz": 3.26, "highest_NQR_line_MHz": 0.898}, "O3": {"Vzz_1e21_V_per_m2": 4.55, "asymmetry": 0.91, "isotope": "17O", "quadrupole_coupling_size_MHz": 2.82, "highest_NQR_line_MHz": 0.756}, "O4": {"Vzz_1e21_V_per_m2": 4.92, "asymmetry": 0.93, "isotope": "17O", "quadrupole_coupling_size_MHz": 3.05, "highest_NQR_line_MHz": 0.816}}}, "ground_state": {"method": "r²SCAN+U", "program": "dft", "energy_above_hull_meV_per_atom": 108, "magnetic_order": "ferromagnetic"}, "notes_on_the_results": {"notes": ["At Cr, O1, O2, O3 and O4, a coarser mesh of k-points may change the gradient by up to a quarter, or by 0.04 × 10²¹ V/m² where it is small.", "Where the asymmetry is near 1, Vzz's sign and axis say little.", "The remaining notes are on the crystal's structure and ground state.", "The electrons with a U may settle in several states, and this is the lowest that a search found in this cell.", "The crystal comes out as a metal with its U, which suits insulators: a U favours moments, and an order of charges or orbitals that would open a gap can be missed."]}, "run_times": {"this_property": ["r²SCAN+U single point with electric field gradients, 2 runs (22 atoms, spin-polarised): 71 s (324 k-points) and 2.6 min (700 k-points) on 16 vCPUs."]}}